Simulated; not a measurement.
{"material": "amorphous SiO₂/largely crystalline HfO₂ with an oxide layer of 75% Ti and 25% Lu", "family": "dipole layers between amorphous silica and largely crystalline hafnia", "design": {"dopant": "Ti", "codopant": "Lu", "share": 25}, "added_cations_1e14_per_cm2": {"Lu": 1.81, "Ti": 5.44}, "method": "Learned potentials made this structure. NEP89 quenched the two films, and PET-MAD relaxed them, and then, with every mass set to 25 u, melted the middle of the stack at 5000 K, held it at 3200 K for 4.5 ps, cooled it to 1400 K in 9 ps and then to 100 K, and relaxed it. r²SCAN at 500 eV (PAW, Γ point, dipole correction) then relaxed it for up to 12 steps, towards 0.12 eV/Å. Atoms tagged 0 stayed where the potentials put them, and those tagged 2 moved as one body. The undoped stacks' and crystalline oxides' values were calculated beforehand in the DFT code, with the same PAW files. A threshold shift is the vacuum step of a blank, which is the same stack with a layer of HfO₂, less this stack's.", "check_against_measurements": "This method missed its check: for six elements, differences between mean shifts were 0.32 V off, where 0.25 was allowed and predicting no change gives 0.44. That supports a large change's direction, and not its size. The other quantities are unchecked. No measured shift was compared for Lu. Measured with Ti alone, in other stacks: about +0.25 V for 1 nm of its oxide (Maeng et al., Applied Physics Letters 96, 082905, 2010).", "limits": "There is no silicon channel, gate metal or fixed charge, and the layer was put at the interface by hand. The potentials have no explicit long-range electrostatics. PET-MAD's energies favour large dipoles more than r²SCAN's do, so it probably exaggerates differences between layers. The slab's free faces can set its gap. The melt's height is fixed by an assumed volume for each oxide, which the added thickness mostly repeats.", "note": "This is one small glass. Its step scatters from glass to glass by 0.6 to 1.2 V, depending on the layer, so only the mean of many is a prediction. A state's shares are as the DFT code divides it among the atoms, and another division would give other shares.", "zero_of_the_shifts": "The blank only adds HfO₂ to HfO₂, which should shift nothing, yet its vacuum step lies 0.26 ± 0.05 V from that of the stack with no layer, for an unknown cause. So the zero of these shifts is unsure by about that much, and those from the blank were mostly more negative than the measured ones. This layer's mean shift is negative from the blank and positive from the stack with no layer, so the calculation doesn't show which way it moves a threshold.", "threshold_shift_of_all_cells_V": {"mean": -0.099, "standard_error": 0.064, "cells": 126, "mean_from_the_stack_with_no_layer": 0.167}, "r2SCAN": {"vacuum_step_hafnia_less_silica_eV": -0.848, "slab_gap_eV": 3.412, "highest_filled_state_shares": {"O": 0.95, "Si": 0.0, "Hf": 0.04, "Lu": 0.0, "Ti": 0.0}, "lowest_empty_state_shares": {"O": 0.2, "Si": 0.0, "Hf": 0.02, "Lu": 0.01, "Ti": 0.77}, "threshold_shift_V": 0.3, "largest_force_left_eV_per_angstrom": 0.108, "dopants": {"Lu": {"effective_coordination_number": 5.63, "oxygen_bond_angstrom": 2.212, "share_of_its_oxygens_on_Si": 0.17, "share_of_its_oxygens_on_Hf": 0.58}, "Ti": {"effective_coordination_number": 4.32, "oxygen_bond_angstrom": 1.856, "share_of_its_oxygens_on_Si": 0.16, "share_of_its_oxygens_on_Hf": 0.64}}, "Si_O_Si_bridges": 44, "oxygens_on_one_Si": 8, "O_O_bonds": 0}, "structure_from_the_learned_potentials": {"cell_angstrom": [10.5, 10.5, 29.0], "elements": "O O Si Si O O O O O Si O O O Si Si Si O O Si O Si O O Si O Si O Si O O O O O O O Si Si O Si O Si Si Si O O O Si Si O Si O O O O Si O O Si O O O O O O Si O O O O O Si O Hf O O O O Hf Hf Hf O O O O O Hf O Hf O Hf O O O O Hf Hf O O Hf O O O Hf Hf Hf O O O O Hf O O Hf O O Hf Hf O O O O O O O O Hf O Hf O O O O Hf O O O Hf Hf O Hf O O Hf O O O O Lu O O O O Ti O Ti O O Ti Ti O O O O Ti O Lu Ti", "tags": "01011100010100111110101100111011011000000010000101000001101110110101001122121222111121212111222212121112122211222112112212211112111212212221121211111111111111111111111", "positions_angstrom": [[4.548, 9.423, 6.264], [9.823, 3.436, 9.369], [1.286, 8.733, 8.873], [0.725, 2.659, 9.688], [4.074, 0.167, 14.567], [3.363, 0.367, 10.091], [8.358, 1.677, 8.434], [8.595, 7.397, 7.727], [8.01, 4.345, 7.539], [4.214, 6.359, 10.231], [7.079, 8.586, 5.774], [0.998, 1.606, 10.894], [4.397, 6.359, 8.651], [4.321, 5.8, 7.154], [5.632, 8.103, 12.253], [3.214, 9.752, 13.544], [8.924, 8.698, 10.125], [8.271, 5.023, 12.646], [9.213, 5.915, 11.704], [0.946, 1.65, 8.416], [9.342, 7.395, 9.193], [2.76, 8.645, 8.185], [5.904, 1.273, 9.658], [4.196, 3.931, 11.828], [8.089, 6.135, 5.548], [7.242, 4.876, 6.195], [6.881, 9.054, 11.832], [4.314, 1.601, 9.717], [4.355, 8.865, 12.858], [6.336, 0.711, 5.292], [5.058, 7.564, 10.833], [2.626, 6.355, 10.633], [6.229, 2.314, 7.331], [6.169, 7.03, 13.325], [9.516, 6.324, 15.021], [0.662, 1.818, 6.805], [0.393, 9.435, 6.198], [3.767, 2.085, 8.266], [6.037, 2.273, 5.734], [2.039, 2.406, 6.229], [8.977, 3.139, 8.003], [6.831, 1.205, 8.332], [1.98, 0.292, 10.947], [0.237, 0.528, 5.899], [6.647, 10.227, 7.711], [4.456, 2.57, 5.593], [3.451, 2.866, 6.848], [8.492, 8.84, 11.71], [1.895, 8.942, 5.756], [1.732, 5.097, 11.162], [9.952, 2.892, 6.72], [6.951, 3.549, 5.222], [3.434, 4.455, 7.131], [9.718, 8.455, 5.605], [8.378, 7.651, 6.14], [4.119, 2.575, 10.993], [1.682, 3.953, 9.994], [3.227, 8.516, 6.611], [9.133, 10.01, 12.608], [0.3, 5.494, 11.764], [2.384, 0.138, 12.486], [3.613, 6.975, 6.284], [3.537, 5.172, 19.47], [4.859, 5.004, 10.843], [6.135, 9.835, 6.214], [8.876, 6.119, 10.107], [0.512, 7.299, 9.049], [8.94, 7.405, 12.403], [0.296, 9.447, 7.811], [5.799, 5.492, 6.588], [3.94, 1.346, 15.654], [1.279, 9.485, 10.298], [1.479, 0.11, 22.248], [5.314, 8.864, 21.769], [9.22, 7.156, 19.803], [0.111, 0.114, 23.721], [1.258, 7.032, 20.081], [9.316, 1.86, 23.348], [1.478, 7.11, 22.247], [9.316, 8.859, 23.351], [9.597, 3.747, 16.296], [10.229, 1.498, 14.496], [3.477, 3.916, 17.153], [6.866, 5.212, 18.146], [5.359, 7.113, 23.727], [7.918, 7.191, 18.157], [8.171, 0.11, 23.777], [5.481, 5.404, 19.615], [2.591, 1.86, 21.964], [10.389, 5.386, 19.626], [1.222, 5.114, 18.114], [4.106, 0.868, 17.162], [0.112, 7.113, 23.722], [8.171, 3.611, 23.775], [4.063, 8.859, 23.352], [6.728, 7.11, 22.253], [6.929, 1.902, 18.008], [0.064, 5.366, 21.764], [0.615, 2.314, 16.047], [7.839, 1.861, 21.965], [4.769, 7.157, 18.369], [9.161, 3.626, 19.419], [8.163, 3.624, 17.676], [1.479, 3.61, 22.247], [5.502, 8.912, 19.633], [8.17, 7.11, 23.778], [5.359, 0.112, 23.726], [7.84, 5.361, 21.964], [9.271, 8.747, 17.814], [5.488, 1.768, 19.525], [7.842, 8.86, 21.965], [5.36, 3.612, 23.727], [4.063, 5.36, 23.353], [9.304, 5.728, 17.735], [1.141, 3.622, 20.177], [4.064, 1.859, 23.354], [8.193, 0.067, 17.705], [6.571, 7.109, 20.101], [0.064, 8.865, 21.765], [5.313, 5.365, 21.77], [5.14, 2.446, 15.392], [0.111, 3.612, 23.72], [2.918, 3.611, 23.775], [9.263, 0.112, 19.57], [8.233, 10.441, 15.698], [10.403, 1.888, 19.56], [6.209, 3.555, 20.112], [6.728, 0.109, 22.254], [6.504, 0.12, 20.151], [9.501, 1.676, 17.583], [6.944, 7.136, 16.14], [2.919, 0.11, 23.776], [7.674, 6.127, 14.326], [0.064, 1.865, 21.762], [2.592, 8.861, 21.961], [3.98, 10.042, 19.434], [9.315, 5.36, 23.349], [6.727, 3.611, 22.253], [5.312, 1.866, 21.769], [2.505, 0.361, 18.344], [3.569, 8.566, 16.569], [2.918, 7.11, 23.774], [10.441, 8.87, 19.565], [2.591, 5.361, 21.963], [1.258, 4.32, 15.393], [1.225, 7.096, 16.446], [2.703, 4.43, 12.347], [2.51, 6.881, 18.305], [2.094, 8.864, 14.301], [1.249, 0.286, 20.062], [3.579, 2.218, 19.369], [6.72, 9.033, 18.043], [0.088, 5.538, 16.208], [7.139, 4.372, 15.2], [5.09, 7.407, 16.481], [4.989, 3.837, 13.224], [1.384, 2.184, 18.07], [8.772, 0.585, 14.095], [2.642, 3.703, 18.666], [1.433, 0.132, 16.488], [7.443, 1.787, 13.641], [1.598, 8.918, 18.331], [4.31, 6.104, 15.708], [1.828, 8.838, 16.097], [2.597, 2.186, 15.265], [3.352, 4.257, 15.09], [6.376, 3.069, 14.231]]}, "structure_after_r2SCAN": {"cell_angstrom": [10.5, 10.5, 29.0], "elements": "O O Si Si O O O O O Si O O O Si Si Si O O Si O Si O O Si O Si O Si O O O O O O O Si Si O Si O Si Si Si O O O Si Si O Si O O O O Si O O Si O O O O O O Si O O O O O Si O Hf O O O O Hf Hf Hf O O O O O Hf O Hf O Hf O O O O Hf Hf O O Hf O O O Hf Hf Hf O O O O Hf O O Hf O O Hf Hf O O O O O O O O Hf O Hf O O O O Hf O O O Hf Hf O Hf O O Hf O O O O Lu O O O O Ti O Ti O O Ti Ti O O O O Ti O Lu Ti", "tags": "01011100010100111110101100111011011000000010000101000001101110110101001122121222111121212111222212121112122211222112112212211112111212212221121211111111111111111111111", "positions_angstrom": [[4.548, 9.423, 6.264], [9.835, 3.423, 9.37], [1.286, 8.733, 8.873], [0.738, 2.648, 9.691], [4.362, 0.008, 14.327], [3.315, 0.28, 9.956], [8.358, 1.677, 8.434], [8.595, 7.397, 7.727], [8.01, 4.345, 7.539], [4.326, 6.19, 10.223], [7.079, 8.586, 5.774], [1.015, 1.584, 10.885], [4.397, 6.359, 8.651], [4.321, 5.8, 7.154], [5.766, 7.99, 12.243], [3.374, 9.669, 13.356], [8.944, 8.627, 10.097], [8.316, 4.889, 12.534], [9.279, 5.795, 11.627], [0.946, 1.65, 8.416], [9.359, 7.343, 9.17], [2.76, 8.645, 8.185], [5.896, 1.247, 9.648], [4.262, 3.766, 11.754], [8.089, 6.135, 5.548], [7.242, 4.876, 6.195], [6.984, 8.981, 11.835], [4.295, 1.519, 9.695], [4.392, 8.77, 12.511], [6.336, 0.711, 5.292], [5.384, 7.165, 10.902], [2.756, 6.3, 10.694], [6.229, 2.314, 7.331], [6.267, 7.084, 13.479], [9.792, 6.18, 14.84], [0.662, 1.818, 6.805], [0.393, 9.435, 6.198], [3.767, 2.085, 8.266], [6.037, 2.273, 5.734], [2.039, 2.406, 6.229], [8.977, 3.139, 8.003], [6.831, 1.205, 8.332], [1.989, 0.262, 10.91], [0.237, 0.528, 5.899], [6.647, 10.227, 7.711], [4.456, 2.57, 5.593], [3.451, 2.866, 6.848], [8.581, 8.746, 11.683], [1.895, 8.942, 5.756], [1.829, 5.039, 11.169], [9.952, 2.892, 6.72], [6.951, 3.549, 5.222], [3.434, 4.455, 7.131], [9.718, 8.455, 5.605], [8.378, 7.651, 6.14], [4.092, 2.331, 11.086], [1.729, 3.921, 9.977], [3.227, 8.516, 6.611], [9.33, 9.881, 12.519], [0.379, 5.435, 11.732], [2.481, 0.127, 12.42], [3.613, 6.975, 6.284], [3.908, 5.054, 19.226], [4.825, 4.688, 10.571], [6.135, 9.835, 6.214], [8.928, 6.034, 10.047], [0.512, 7.299, 9.049], [8.98, 7.276, 12.362], [0.296, 9.447, 7.811], [5.799, 5.492, 6.588], [4.304, 1.22, 15.395], [1.246, 9.453, 10.311], [1.838, -0.018, 22.024], [5.673, 8.736, 21.545], [9.595, 7.04, 19.611], [0.47, -0.015, 23.497], [1.632, 6.9, 19.844], [9.675, 1.731, 23.124], [1.837, 6.982, 22.023], [9.675, 8.73, 23.127], [9.939, 3.618, 16.114], [10.552, 1.364, 14.316], [3.867, 3.732, 16.943], [7.232, 5.095, 17.953], [5.718, 6.985, 23.503], [8.286, 7.082, 17.991], [8.53, -0.019, 23.552], [5.845, 5.278, 19.399], [2.95, 1.732, 21.74], [10.755, 5.258, 19.408], [1.58, 4.964, 17.879], [4.461, 0.752, 16.909], [0.47, 6.984, 23.497], [8.53, 3.482, 23.551], [4.422, 8.73, 23.128], [7.086, 6.982, 22.029], [7.287, 1.783, 17.825], [0.423, 5.237, 21.54], [0.964, 2.179, 15.849], [8.198, 1.732, 21.74], [5.109, 7.107, 18.17], [9.53, 3.5, 19.211], [8.5, 3.495, 17.487], [1.838, 3.482, 22.023], [5.86, 8.794, 19.424], [8.529, 6.981, 23.554], [5.718, -0.016, 23.501], [8.199, 5.233, 21.74], [9.648, 8.636, 17.607], [5.834, 1.627, 19.328], [8.2, 8.731, 21.741], [5.718, 3.484, 23.503], [4.422, 5.231, 23.129], [9.661, 5.609, 17.55], [1.512, 3.501, 19.956], [4.423, 1.73, 23.13], [8.544, -0.043, 17.546], [6.936, 6.984, 19.876], [0.423, 8.736, 21.54], [5.672, 5.236, 21.546], [5.537, 2.264, 15.083], [0.47, 3.483, 23.495], [3.277, 3.482, 23.551], [9.638, -0.013, 19.378], [8.489, 10.376, 15.526], [10.768, 1.766, 19.345], [6.553, 3.43, 19.89], [7.087, -0.019, 22.029], [6.892, -0.005, 19.927], [9.866, 1.547, 17.39], [7.276, 7.035, 16.027], [3.278, -0.019, 23.552], [7.919, 6.1, 14.256], [0.423, 1.736, 21.538], [2.951, 8.732, 21.737], [4.386, 9.988, 19.22], [9.674, 5.232, 23.125], [7.086, 3.482, 22.029], [5.671, 1.737, 21.545], [2.884, 0.254, 18.123], [3.886, 8.487, 16.325], [3.277, 6.981, 23.55], [10.824, 8.747, 19.343], [2.95, 5.232, 21.738], [1.578, 4.196, 15.186], [1.526, 6.973, 16.256], [2.81, 4.327, 12.32], [2.872, 6.732, 18.052], [2.301, 8.743, 14.125], [1.622, 0.156, 19.834], [3.926, 2.087, 19.155], [7.104, 8.918, 17.861], [0.404, 5.395, 16.013], [7.406, 4.311, 15.068], [5.392, 7.343, 16.277], [5.189, 3.822, 13.067], [1.748, 2.065, 17.855], [9.042, 0.535, 13.95], [3.006, 3.57, 18.45], [1.736, 0.025, 16.303], [7.804, 1.803, 13.407], [1.997, 8.791, 18.116], [4.558, 5.986, 15.67], [2.103, 8.722, 15.926], [2.958, 2.071, 15.04], [3.657, 4.158, 14.908], [6.711, 3.067, 13.975]]}, "run_times": ["melt and quench of 2 cells with the learned potential PET-MAD, 64 runs (167 atoms): 2,076 to 5,847 s each on 4 vCPUs (AMD EPYC, Intel Xeon).", "r²SCAN relaxation, 128 runs (167 atoms): 122 to 1,165 s each on 16 vCPUs (AMD EPYC, Intel Xeon).", "HSE06 single point, 4 runs (167 atoms): 754 to 1,381 s each on 16 vCPUs (Intel Xeon)."]}